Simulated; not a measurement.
{"formula": "KSrCuI4", "space_group": "P2_1/m", "property": "electric field gradients and quadrupole couplings", "method": {"name": "r²SCAN+rVV10", "program": "dft", "known_error": "In our tests on 74 crystals, 83 quadrupole couplings of various elements lay typically 10% from the measured ones, and within 25% four times in five, though small ones can be far off."}, "notes": ["The gradients are for atoms at rest. Vzz is the tensor's principal value of largest size. A coupling is the size of eQVzz/h, for the isotope's tabulated quadrupole moment Q (Stone, IAEA, INDC(NDS)-0833, 2021). A site's number counts its element's sites in the structure's order.", "Spin–orbit coupling is left out, which can move the gradients at and beside I. In our tests it moved some heavy elements' by next to nothing, and Bi's in Bi₂Se₃ by over half.", "The remaining notes are on the crystal's structure and ground state.", "r²SCAN binds monovalent Cu in halides too weakly against divalent Cu and the metal, by 0.3 to 0.5 eV for each Cu atom in our tests against measurement. So it makes the real CuCl, CuBr and CuI unstable, and halides with less Cu too stable.", "r²SCAN+rVV10 puts Cu's and Ag's filled d levels too high, so such a compound's gap is typically 1 to 2 eV too narrow, and can close."], "caution": "Some of these results are doubtful; see the notes after them.", "values": {"sites": {"K": {"Vzz_1e21_V_per_m2": -0.71, "asymmetry": 0.49, "isotope": "39K", "quadrupole_coupling_size_MHz": 1.04, "highest_NQR_line_MHz": 0.539}, "Sr": {"Vzz_1e21_V_per_m2": 4.09, "asymmetry": 0.65, "isotope": "87Sr", "quadrupole_coupling_size_MHz": 30.1, "highest_NQR_line_MHz": 4.85}, "Cu": {"Vzz_1e21_V_per_m2": -0.23, "asymmetry": 0.98, "isotope": "63Cu", "quadrupole_coupling_size_MHz": 1.2, "highest_NQR_line_MHz": 0.692}, "I1": {"Vzz_1e21_V_per_m2": 17.5, "asymmetry": 0.19, "isotope": "127I", "quadrupole_coupling_size_MHz": 292, "highest_NQR_line_MHz": 87.0}, "I2": {"Vzz_1e21_V_per_m2": 19.8, "asymmetry": 0.49, "isotope": "127I", "quadrupole_coupling_size_MHz": 330, "highest_NQR_line_MHz": 94.7}, "I3": {"Vzz_1e21_V_per_m2": 6.03, "asymmetry": 0.07, "isotope": "127I", "quadrupole_coupling_size_MHz": 100, "highest_NQR_line_MHz": 30.1}}}, "structure": {"cell": {"a": 7.327, "b": 7.915, "c": 9.401, "beta": 108.4}, "sites": [["K", "2e", 0.2267, 0.25, 0.0525], ["Sr", "2e", 0.2333, 0.25, 0.5601], ["Cu", "2e", 0.771, 0.25, 0.6827], ["I", "2e", 0.567, 0.25, 0.4019], ["I", "2e", 0.5865, 0.25, 0.8764], ["I", "4f", 0.01, 0.5062, 0.7332]], "relaxed_in": "r²SCAN+rVV10", "starting_structure": "a calculated one from the Alexandria database"}, "ground_state": {"method": "r²SCAN+rVV10", "program": "dft", "energy_above_hull_meV_per_atom": 28, "magnetic_order": "none"}, "notes_on_the_results": {"notes": ["By Löwdin's projections, Cu's d orbitals hold 9.91 electrons, and dxy + dx²−y² − (dxz + dyz)/2 − dz² is −0.02, with z along the axis of Vzz. These counts move charge from anions to cations, so they compare only between sites with like neighbours, and to about 0.03 electron. A positive imbalance makes Vzz more positive, but uneven p orbitals, which aren't counted, often outweigh it.", "Where the asymmetry is near 1, Vzz's sign and axis say little."]}, "run_times": {"this_property": ["r²SCAN+rVV10 single point with electric field gradients (14 atoms, 80 k-points): 56 s on 16 vCPUs (Intel Xeon).", "r²SCAN+rVV10 single point (14 atoms, 80 k-points): 18 s on 16 vCPUs (Intel Xeon).", "Together these used 20 vCPU-minutes."]}}